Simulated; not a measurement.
{"formula": "MgZrTeO6", "space_group": "P-31c", "property": "lattice thermal conductivity", "of": {"temperature_K": 300}, "method": {"name": "the phonons' Boltzmann equation with three-phonon, four-phonon and isotope scattering, and wave-like tunnelling between branches, on forces from r²SCAN", "program": "The DFT code, phono3py 4.13 and FourPhonon 1.3, with our own scripts for the force constants", "known_error": "In our test of r²SCAN near 300 K on 44 crystals that are bonded in three dimensions, it lay typically 13% above single crystals' measured values and 50% above polycrystals', and one in ten was off by a factor of 2."}, "notes": ["The crystal is taken as perfectly ordered, and any mixing of its elements on one kind of site, as in a solid solution, would usually lower the conductivity, and greatly if their masses differ widely.", "The conductivity is a mean over directions, for the perfect lattice as it is at 0 K, whether or not that survives to this temperature.", "The force constants were fitted to the forces in 78 randomly displaced supercells, with Born charges found by perturbation theory with r²SCAN.", "The strongest bonds set the cubic forces' share, which says little of a loosely held atom.", "The carriers' medians are weighted by the heat that each mode carries, and that of the free path needn't be the product of the other two. These medians follow whichever modes still carry the heat, so more scattering can raise them.", "Branches are counted from the lowest at each wavevector.", "The phonons' mesh has 405 wavevectors, and a listed mode's share of the heat is that of all its equivalent wavevectors together. The modes nearest Γ also stand for the longer waves that the mesh misses, so their shares, and those of the lowest frequencies, depend on the mesh.", "Tunnelling between branches is in the conductivity, and is left out of the shares of the heat and of the medians.", "Wavevectors q are in the reciprocal axes of the conventional cell.", "The values leave out spin–orbit coupling.", "The remaining notes are on the crystal's structure and ground state.", "The gap in r²SCAN is typically 20 to 30% too narrow, by our tests."], "structure": {"cell": {"a": 5.279, "c": 8.945}, "sites": [["Mg", "2b", 0, 0, 0], ["Zr", "2c", "1/3", "2/3", 0.25], ["Te", "2d", "2/3", "1/3", 0.25], ["O", "12i", 0.0252, 0.3624, 0.6321]], "relaxed_in": "r²SCAN", "starting_structure": "a calculated one from the Alexandria database"}, "values": {"conductivity_W_per_m_K": 4.3, "conductivity_by_axis_W_per_m_K": {"a": 4.9, "b": 4.9, "c": 3.0}, "isotopically_pure_conductivity_W_per_m_K": 4.3, "conductivity_in_100_nm_grains_W_per_m_K": 3.3, "conductivity_by_axis_within_one_100_nm_grain_W_per_m_K": {"a": 3.7, "b": 3.7, "c": 2.4}, "frequency_below_which_heat_is_carried_in_100_nm_grains_cm-1": {"50%": 97, "90%": 310}, "percent_of_heat_by_the_lowest_three_branches_in_100_nm_grains": 43, "lattice_thermal_diffusivity_mm2_per_s": 1.7, "isochoric_heat_capacity_MJ_per_m3_K": 2.55, "heat_carriers": {"median_free_path_nm": 25, "median_speed_km_per_s": 3.2, "median_lifetime_ps": 5.8, "percent_of_heat_capacity_that_carries_half_the_heat": 0.92}, "frequency_below_which_heat_is_carried_cm-1": {"50%": 75, "90%": 249}, "percent_of_heat_by_frequency_cm-1": {"0 to 50": 24, "50 to 100": 38, "100 to 150": 22, "150 to 200": 4, "200 to 250": 3, "250 to 300": 2, "300 to 350": 2, "350 to 400": 1, "over 400": 4}, "percent_of_heat_by_branch": {"1": 9, "2": 22, "3": 22, "4": 3, "5": 4, "6": 8, "7 to 54": 32}, "modes_that_carry_the_most_heat": [{"branch": 3, "at": "q = (1/9, 0, 0)", "equivalent_wavevectors": 6, "frequency_cm-1": 57, "speed_km_per_s": 6.9, "lifetime_ps": 13, "percent_of_heat": 8.3}, {"branch": 2, "at": "q = (1/9, 0, 1/5)", "equivalent_wavevectors": 12, "frequency_cm-1": 37, "speed_km_per_s": 3.2, "lifetime_ps": 30, "percent_of_heat": 6.8}, {"branch": 2, "at": "q = (1/9, 0, 0)", "equivalent_wavevectors": 6, "frequency_cm-1": 30, "speed_km_per_s": 3.6, "lifetime_ps": 36, "percent_of_heat": 6.2}, {"branch": 3, "at": "q = (1/9, 0, 1/5)", "equivalent_wavevectors": 12, "frequency_cm-1": 65, "speed_km_per_s": 5.9, "lifetime_ps": 6.4, "percent_of_heat": 5.1}, {"branch": 3, "at": "q = (0, 0, 1/5)", "equivalent_wavevectors": 2, "frequency_cm-1": 38, "speed_km_per_s": 5.0, "lifetime_ps": 28, "percent_of_heat": 3.1}, {"branch": 7, "at": "q = (2/9, 0, 1/5)", "equivalent_wavevectors": 12, "frequency_cm-1": 112, "speed_km_per_s": 5.6, "lifetime_ps": 5.4, "percent_of_heat": 2.8}, {"branch": 1, "at": "q = (1/9, 0, 1/5)", "equivalent_wavevectors": 12, "frequency_cm-1": 35, "speed_km_per_s": 3.3, "lifetime_ps": 9.3, "percent_of_heat": 2.2}, {"branch": 7, "at": "q = (1/9, 1/9, 1/5)", "equivalent_wavevectors": 6, "frequency_cm-1": 102, "speed_km_per_s": 5.5, "lifetime_ps": 7.2, "percent_of_heat": 2.0}], "heat_capacity_weighted_anharmonic_linewidth_percent_of_frequency": 2.5, "cubic_forces_at_classical_thermal_displacements_percent_of_harmonic": 13, "four_phonon_percent_of_heat_carrying_phonons_scattering": 7, "tunnelling_percent_of_conductivity": 8}, "ground_state": {"method": "r²SCAN", "program": "dft", "energy_above_hull_meV_per_atom": 115, "magnetic_order": "none"}, "notes_on_the_results": {"notes": ["The conductivity would be 7% higher without four-phonon scattering, and 1% lower in the relaxation-time approximation.", "Our own correction for the longest sound waves, which phono3py's mesh samples poorly, gives 13% of the conductivity.", "The grains' walls are taken to scatter every phonon. The conductivity in grains includes 0.36 W/(m K) of tunnelling, which was calculated again with the walls' scattering added to the modes' widths. The values by axis within one grain include tunnelling.", "Tunnelling isn't calculated again for the mean values without four-phonon scattering and with one isotope of each element, but is held at 0.36 W/(m K).", "By the fitted force constants, the lowest optical mode at Γ is 65 cm⁻¹, moving the atoms mostly along c, with 78% of its kinetic energy on Zr and 15% on Te; and the lowest mode of the waves that double the cell, at M, is 51 cm⁻¹, moving the atoms mostly along c, with 78% of its kinetic energy on Zr, 12% on O and 10% on Mg. A mode can be low because its atoms are heavy, so these shares needn't show which atom is held most loosely.", "A separate calculation of its harmonic spectrum, by frozen waves, found no imaginary mode at its own wavevectors."]}, "run_times": {"this_property": ["Drawing of randomly displaced supercells: 2 s on 4 vCPUs (Intel Xeon).", "r²SCAN single point, 76 runs: from 5 s (54 atoms, 2×2×2 k-mesh) to 26 s (90 atoms, 4 k-points) on 16 vCPUs, summing to 16 min.", "r²SCAN single point, 6 runs (54 atoms, 6 k-points): 20 to 28 s each on 4 vCPUs (Intel Xeon), summing to 2.4 min.", "r²SCAN DFPT permittivity and Born charges with their ground state (18 atoms, 48 k-points, further k-points of its own for the field's response): 17 s on 16 vCPUs (Intel Xeon).", "phono3py and FourPhonon, phonon Boltzmann transport with three-phonon scattering and randomly sampled four-phonon processes, after a fit of force constants to given forces (18 atoms, 405 three-phonon q-points): 4.4 min on 16 vCPUs (AMD EPYC).", "Together these used 5.6 vCPU-hours."]}}